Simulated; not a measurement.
{"formula": "CuAu6Sn", "space_group": "C2/m", "property": "electric field gradients and quadrupole couplings", "method": {"name": "r²SCAN", "program": "dft", "known_error": "These runs use's own PAW data, which differ from the ground state's."}, "notes": ["The gradients are for atoms at rest. Vzz is the tensor's principal value of largest size. A coupling is the size of eQVzz/h, for the isotope's tabulated quadrupole moment Q (Stone, IAEA, INDC(NDS)-0833, 2021). A site's number counts its element's sites in the structure's order.", "Spin–orbit coupling is left out, which can move the gradients at and beside Au and Sn. In our tests it moved some heavy elements' by next to nothing, and Bi's in Bi₂Se₃ by over half."], "caution": "Some of these results are doubtful; see the notes after them.", "structure": {"cell": {"a": 5.653, "b": 9.591, "c": 5.212, "beta": 94.41}, "sites": [["Cu", "2a", 0, 0, 0], ["Au", "4i", 0.2465, 0, 0.4464], ["Au", "8j", 0.1163, 0.2286, 0.7542], ["Sn", "2b", 0, 0.5, 0]], "relaxed_in": "r²SCAN", "starting_structure": "a calculated one from the Alexandria database"}, "values": {"sites": {"Cu": {"Vzz_1e21_V_per_m2": 3.86, "asymmetry": 0.32, "isotope": "63Cu", "quadrupole_coupling_size_MHz": 20.5, "highest_NQR_line_MHz": 10.4}, "Au1": {"Vzz_1e21_V_per_m2": 5.65, "asymmetry": 0.03, "Vzz_axis": "towards a neighbouring Cu", "isotope": "197Au", "quadrupole_coupling_size_MHz": 74.7, "highest_NQR_line_MHz": 37.3}, "Au2": {"Vzz_1e21_V_per_m2": 9.16, "asymmetry": 0.33, "Vzz_axis": "at 46° to its shortest bond (to Cu)", "isotope": "197Au", "quadrupole_coupling_size_MHz": 121, "highest_NQR_line_MHz": 61.7}, "Sn": {"Vzz_1e21_V_per_m2": -11.4, "asymmetry": 0.23}}}, "ground_state": {"method": "r²SCAN", "program": "dft", "energy_above_hull_meV_per_atom": 65, "magnetic_order": "none"}, "notes_on_the_results": {"notes": ["At Au1, a coarser mesh of k-points changes the gradient by 6%.", "By Löwdin's projections in the DFT code, Au1's d orbitals hold 9.74 electrons, and dxy + dx²−y² − (dxz + dyz)/2 − dz² is +0.01, with z along the axis of Vzz; Au2's d orbitals hold 9.76 electrons, and dxy + dx²−y² − (dxz + dyz)/2 − dz² is +0.01, with z along the axis of Vzz. These counts move charge from anions to cations, so they compare only between sites with like neighbours, and to about 0.03 electron. A positive imbalance makes Vzz more positive, but uneven p orbitals, which aren't counted, often outweigh it.", "The gradient at Au1 and Au2 is less sure than the known error says. Those of linear gold(I) were 11 to 38% too small, and those of square-planar gold(III) up to 1.9 mm/s off, most of all where the measured one is near zero.", "At Cu and Sn, a coarser mesh of k-points may change the gradient by up to a quarter, or by 0.04 × 10²¹ V/m² where it is small."]}, "run_times": {"this_property": ["r²SCAN single point with electric field gradients (8 atoms, 2,880 k-points): 1.8 min on 16 vCPUs (Intel Xeon).", "r²SCAN single point with electric field gradients on a coarser k-mesh as a check (8 atoms, 1,452 k-points): 2.8 min on 4 vCPUs (Intel Xeon).", "r²SCAN single point (8 atoms, 672 k-points): 16 s on 16 vCPUs (AMD EPYC).", "Together these used 44 vCPU-minutes."]}}